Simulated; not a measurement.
{"material": "amorphous SiO₂/largely crystalline HfO₂ with an oxide layer of 75% W and 25% Pb", "family": "dipole layers between amorphous silica and largely crystalline hafnia", "design": {"dopant": "Pb", "codopant": "W", "share": 75}, "added_cations_1e14_per_cm2": {"Pb": 1.81, "W": 5.44}, "method": "Learned potentials made this structure. NEP89 quenched the two films, and PET-MAD relaxed them, and then, with every mass set to 25 u, melted the middle of the stack at 5000 K, held it at 3200 K for 4.5 ps, cooled it to 1400 K in 9 ps and then to 100 K, and relaxed it. r²SCAN at 500 eV (PAW, Γ point, dipole correction) then relaxed it for up to 12 steps, towards 0.12 eV/Å. Atoms tagged 0 stayed where the potentials put them, and those tagged 2 moved as one body. The undoped stacks' and crystalline oxides' values were calculated beforehand in the DFT code, with the same PAW files. A threshold shift is the vacuum step of a blank, which is the same stack with a layer of HfO₂, less this stack's.", "check_against_measurements": "This method missed its check: for six elements, differences between mean shifts were 0.32 V off, where 0.25 was allowed and predicting no change gives 0.44. That supports a large change's direction, and not its size. The other quantities are unchecked. No measured shift was compared for Pb. No measured shift was compared for W.", "limits": "There is no silicon channel, gate metal or fixed charge, and the layer was put at the interface by hand. The potentials have no explicit long-range electrostatics. PET-MAD's energies favour large dipoles more than r²SCAN's do, so it probably exaggerates differences between layers. The slab's free faces can set its gap. The melt's height is fixed by an assumed volume for each oxide, which the added thickness mostly repeats.", "note": "This is one small glass. Its step scatters from glass to glass by 0.6 to 1.2 V, depending on the layer, so only the mean of many is a prediction. A state's shares are as the DFT code divides it among the atoms, and another division would give other shares.", "zero_of_the_shifts": "The blank only adds HfO₂ to HfO₂, which should shift nothing, yet its vacuum step lies 0.26 ± 0.05 V from that of the stack with no layer, for an unknown cause. So the zero of these shifts is unsure by about that much, and those from the blank were mostly more negative than the measured ones.", "threshold_shift_of_all_cells_V": {"mean": -0.523, "standard_error": 0.065, "cells": 128, "mean_from_the_stack_with_no_layer": -0.258}, "r2SCAN": {"vacuum_step_hafnia_less_silica_eV": -1.714, "slab_gap_eV": 2.557, "highest_filled_state_shares": {"Si": 0.05, "O": 0.95, "Hf": 0.0, "W": 0.0, "Pb": 0.0}, "lowest_empty_state_shares": {"Si": 0.0, "O": 0.36, "Hf": 0.05, "W": 0.59, "Pb": 0.0}, "threshold_shift_V": -0.138, "largest_force_left_eV_per_angstrom": 0.118, "dopants": {"Pb": {"effective_coordination_number": 3.01, "oxygen_bond_angstrom": 2.341, "share_of_its_oxygens_on_Si": 0.43, "share_of_its_oxygens_on_Hf": 0.43}, "W": {"effective_coordination_number": 4.38, "oxygen_bond_angstrom": 1.822, "share_of_its_oxygens_on_Si": 0.22, "share_of_its_oxygens_on_Hf": 0.48}}, "Si_O_Si_bridges": 45, "oxygens_on_one_Si": 7, "O_O_bonds": 0}, "structure_from_the_learned_potentials": {"cell_angstrom": [10.5, 10.5, 30.0], "elements": "Si Si Si O O O O O Si O O O O O O O O O Si O Si O O O Si O O O O O Si O Si O O Si Si O Si Si Si O O O Si O O O Si O O Si O Si Si O O O O O O O O Si O O O Si Si O Si Si Hf O O Hf Hf O Hf O O O O O O Hf O Hf O Hf Hf O O Hf Hf O O O O Hf O O Hf O O O O Hf Hf Hf O Hf O O O O O Hf O O O O O Hf O Hf Hf O Hf O O O Hf O Hf O O O O O Hf O O O O O O W O O W W O O W O O O O O O O O Pb W W O O O O O Pb", "tags": "1010001100100101101101001010101101011000111101100110110100011001010110001221222122211212222212121222111211211122111121211121212211112222212111211111111111111111111111111111", "positions_angstrom": [[4.911, 9.232, 10.577], [5.356, 6.507, 5.635], [5.596, 1.392, 9.094], [4.18, 5.397, 5.474], [1.628, 4.806, 5.402], [1.114, 8.47, 7.569], [5.136, 2.586, 10.257], [4.716, 3.794, 12.505], [8.049, 5.33, 5.847], [6.78, 2.412, 8.3], [8.103, 0.444, 12.189], [6.089, 2.103, 5.783], [2.906, 4.525, 7.698], [3.27, 1.697, 12.127], [0.042, 10.028, 5.77], [8.426, 2.92, 10.988], [3.477, 5.832, 14.324], [6.75, 5.894, 5.042], [3.012, 5.565, 8.944], [5.862, 9.368, 11.897], [1.043, 8.726, 5.977], [5.533, 8.115, 9.534], [2.514, 9.02, 5.418], [9.442, 9.755, 8.103], [0.391, 1.658, 9.293], [4.476, 9.098, 7.321], [3.46, 8.567, 10.941], [7.927, 3.803, 6.355], [1.749, 9.995, 12.188], [8.487, 1.21, 6.552], [9.537, 3.983, 10.412], [1.747, 1.207, 10.056], [0.017, 8.71, 8.727], [7.714, 5.354, 12.859], [3.513, 2.834, 5.761], [1.882, 1.016, 11.658], [8.265, 1.248, 10.762], [0.571, 7.324, 5.316], [4.574, 1.642, 6.134], [4.758, 7.742, 8.155], [4.725, 2.283, 11.797], [9.685, 0.892, 10.077], [4.67, 0.152, 9.87], [5.795, 1.443, 12.616], [0.358, 5.767, 5.755], [0.182, 3.23, 9.574], [0.897, 9.06, 10.015], [5.62, 6.753, 7.218], [9.351, 6.058, 8.281], [1.611, 5.646, 9.8], [8.796, 4.966, 9.35], [4.083, 9.208, 5.74], [4.155, 5.219, 9.982], [0.564, 2.408, 13.922], [9.804, 0.37, 6.974], [9.658, 7.392, 9.113], [4.896, 7.964, 5.016], [0.142, 5.61, 7.376], [4.504, 1.344, 7.739], [6.992, 0.752, 9.925], [2.224, 4.766, 12.267], [0.369, 1.413, 7.679], [4.37, 0.25, 5.316], [1.242, 5.706, 11.371], [9.456, 5.36, 5.02], [1.349, 7.256, 11.854], [3.315, 7.041, 8.321], [1.879, 8.672, 11.242], [6.609, 0.041, 12.752], [8.207, 6.273, 7.167], [3.06, 4.377, 6.075], [7.349, 2.369, 6.764], [6.231, 7.907, 18.82], [9.853, 5.161, 24.928], [6.356, 7.968, 24.983], [8.013, 10.181, 20.758], [1.107, 9.119, 24.552], [9.855, 10.411, 24.929], [8.104, 3.868, 24.557], [2.852, 3.785, 21.075], [1.105, 7.649, 23.162], [1.103, 5.125, 22.97], [2.854, 5.161, 24.924], [9.949, 2.182, 17.496], [8.061, 1.203, 19.369], [2.855, 1.286, 23.454], [9.788, 9.079, 20.959], [8.107, 9.118, 24.557], [6.352, 2.718, 24.984], [6.354, 1.282, 23.459], [1.104, 3.869, 24.552], [8.102, 2.398, 23.17], [3.066, 2.59, 17.459], [2.856, 6.535, 23.454], [8.049, 4.948, 20.884], [4.613, 10.374, 22.971], [4.632, 1.18, 19.419], [2.856, 7.971, 24.979], [4.61, 5.126, 22.972], [4.605, 3.869, 24.554], [4.096, 8.852, 19.091], [1.834, 6.163, 19.189], [1.037, 10.161, 20.866], [8.106, 7.648, 23.168], [5.902, 1.621, 17.106], [8.142, 8.856, 19.06], [8.104, 5.122, 22.974], [7.891, 5.33, 17.611], [9.675, 7.608, 19.438], [2.833, 2.326, 19.61], [4.608, 7.65, 23.166], [9.853, 1.283, 23.456], [2.848, 0.988, 21.291], [9.882, 3.792, 21.106], [8.139, 0.477, 16.133], [6.334, 6.107, 21.445], [8.104, 10.373, 22.974], [6.367, 2.38, 19.212], [6.354, 5.159, 24.931], [9.846, 1.05, 21.29], [7.828, 6.405, 19.48], [9.786, 6.252, 17.872], [1.103, 10.374, 22.97], [9.876, 2.358, 19.645], [9.858, 7.971, 24.98], [4.648, 10.268, 20.854], [4.609, 9.119, 24.554], [1.103, 2.398, 23.163], [1.139, 4.921, 20.826], [6.061, 9.304, 17.291], [6.243, 9.02, 20.673], [9.95, 6.337, 21.082], [6.356, 6.533, 23.458], [4.606, 2.4, 23.164], [9.854, 6.534, 23.456], [6.355, 10.409, 24.933], [2.856, 10.412, 24.922], [6.578, 6.703, 17.304], [2.853, 2.721, 24.978], [6.345, 0.989, 21.313], [4.701, 4.968, 20.843], [4.458, 3.68, 19.16], [9.855, 2.721, 24.981], [1.068, 3.639, 19.188], [1.823, 3.325, 14.431], [10.262, 4.958, 11.526], [2.882, 8.914, 21.259], [4.436, 3.711, 17.041], [4.375, 3.479, 15.178], [6.385, 3.693, 20.784], [3.327, 4.269, 13.714], [8.989, 5.012, 13.997], [9.707, 3.281, 13.907], [2.861, 6.359, 21.355], [2.913, 7.644, 19.874], [6.256, 3.952, 17.571], [4.291, 0.088, 15.607], [0.751, 1.891, 12.419], [4.568, 6.564, 19.532], [6.617, 10.178, 14.323], [1.105, 1.084, 19.434], [1.239, 8.517, 19.45], [10.198, 6.234, 14.054], [6.177, 4.861, 10.483], [5.925, 0.102, 16.085], [9.837, 0.739, 16.454], [8.315, 3.802, 19.073], [3.706, 5.273, 17.057], [8.309, 4.934, 15.664], [10.421, 9.84, 17.262], [0.357, 1.15, 14.932], [1.139, 5.038, 17.254]]}, "structure_after_r2SCAN": {"cell_angstrom": [10.5, 10.5, 30.0], "elements": "Si Si Si O O O O O Si O O O O O O O O O Si O Si O O O Si O O O O O Si O Si O O Si Si O Si Si Si O O O Si O O O Si O O Si O Si Si O O O O O O O O Si O O O Si Si O Si Si Hf O O Hf Hf O Hf O O O O O O Hf O Hf O Hf Hf O O Hf Hf O O O O Hf O O Hf O O O O Hf Hf Hf O Hf O O O O O Hf O O O O O Hf O Hf Hf O Hf O O O Hf O Hf O O O O O Hf O O O O O O W O O W W O O W O O O O O O O O Pb W W O O O O O Pb", "tags": "1010001100100101101101001010101101011000111101100110110100011001010110001221222122211212222212121222111211211122111121211121212211112222212111211111111111111111111111111111", "positions_angstrom": [[4.888, 9.246, 10.576], [5.356, 6.507, 5.635], [5.581, 1.403, 9.088], [4.18, 5.397, 5.474], [1.628, 4.806, 5.402], [1.114, 8.47, 7.569], [5.084, 2.611, 10.21], [4.676, 3.857, 12.444], [8.049, 5.33, 5.847], [6.78, 2.412, 8.3], [8.065, 0.488, 12.207], [6.089, 2.103, 5.783], [2.906, 4.525, 7.698], [3.216, 1.773, 12.118], [0.042, 10.028, 5.77], [8.409, 2.941, 10.992], [3.388, 5.916, 14.149], [6.75, 5.894, 5.042], [2.978, 5.573, 8.936], [5.838, 9.401, 11.896], [1.043, 8.726, 5.977], [5.515, 8.116, 9.545], [2.514, 9.02, 5.418], [9.442, 9.755, 8.103], [0.369, 1.67, 9.292], [4.476, 9.098, 7.321], [3.44, 8.589, 10.956], [7.927, 3.803, 6.355], [1.729, 10.027, 12.196], [8.487, 1.21, 6.552], [9.511, 3.997, 10.398], [1.716, 1.22, 10.067], [0.017, 8.71, 8.727], [7.616, 5.464, 12.741], [3.513, 2.834, 5.761], [1.838, 1.051, 11.672], [8.242, 1.273, 10.77], [0.571, 7.324, 5.316], [4.574, 1.642, 6.134], [4.758, 7.742, 8.155], [4.674, 2.342, 11.752], [9.651, 0.91, 10.066], [4.652, 0.161, 9.864], [5.749, 1.505, 12.565], [0.358, 5.767, 5.755], [0.17, 3.243, 9.583], [0.884, 9.078, 10.017], [5.62, 6.753, 7.218], [9.351, 6.058, 8.281], [1.556, 5.692, 9.746], [8.774, 4.954, 9.318], [4.083, 9.208, 5.74], [4.085, 5.225, 10.011], [0.48, 2.519, 13.889], [9.804, 0.37, 6.974], [9.656, 7.391, 9.115], [4.896, 7.964, 5.016], [0.142, 5.61, 7.376], [4.504, 1.344, 7.739], [6.967, 0.775, 9.939], [2.146, 4.743, 12.159], [0.369, 1.413, 7.679], [4.37, 0.25, 5.316], [1.189, 5.744, 11.314], [9.456, 5.36, 5.02], [1.327, 7.273, 11.845], [3.315, 7.041, 8.321], [1.858, 8.7, 11.251], [6.556, 0.102, 12.736], [8.207, 6.273, 7.167], [3.06, 4.377, 6.075], [7.349, 2.369, 6.764], [6.004, 8.173, 18.712], [9.63, 5.431, 24.812], [6.133, 8.238, 24.867], [7.788, 10.464, 20.637], [0.884, 9.389, 24.436], [9.632, 10.681, 24.813], [7.881, 4.138, 24.441], [2.626, 4.064, 20.959], [0.882, 7.919, 23.046], [0.88, 5.394, 22.854], [2.631, 5.431, 24.807], [9.778, 2.477, 17.408], [7.843, 1.505, 19.257], [2.632, 1.555, 23.337], [9.559, 9.361, 20.834], [7.884, 9.388, 24.44], [6.129, 2.988, 24.868], [6.131, 1.552, 23.342], [0.881, 4.139, 24.435], [7.879, 2.667, 23.054], [2.836, 2.884, 17.369], [2.633, 6.805, 23.337], [7.85, 5.254, 20.76], [4.39, 10.644, 22.855], [4.413, 1.469, 19.328], [2.633, 8.241, 24.863], [4.387, 5.395, 22.856], [4.382, 4.139, 24.438], [3.864, 9.144, 18.976], [1.617, 6.459, 19.061], [0.806, 10.45, 20.751], [7.882, 7.918, 23.051], [5.632, 1.924, 17.02], [7.898, 9.156, 18.952], [7.881, 5.392, 22.857], [7.69, 5.627, 17.484], [9.448, 7.927, 19.294], [2.608, 2.612, 19.5], [4.384, 7.919, 23.049], [9.63, 1.553, 23.34], [2.621, 1.249, 21.17], [9.671, 4.07, 21.029], [7.882, 0.93, 16.029], [6.115, 6.388, 21.32], [7.881, 10.642, 22.858], [6.139, 2.653, 19.11], [6.131, 5.429, 24.814], [9.619, 1.322, 21.176], [7.608, 6.713, 19.362], [9.574, 6.57, 17.729], [0.88, 10.644, 22.853], [9.654, 2.663, 19.55], [9.635, 8.24, 24.863], [4.427, 10.542, 20.744], [4.385, 9.389, 24.438], [0.88, 2.668, 23.046], [0.915, 5.214, 20.71], [5.842, 9.624, 17.224], [6.016, 9.3, 20.565], [9.731, 6.622, 20.936], [6.133, 6.802, 23.341], [4.382, 2.669, 23.048], [9.631, 6.804, 23.339], [6.132, 10.679, 24.816], [2.633, 10.681, 24.806], [6.392, 7.016, 17.169], [2.63, 2.991, 24.861], [6.122, 1.263, 21.2], [4.492, 5.242, 20.728], [4.238, 3.956, 19.054], [9.632, 2.99, 24.865], [0.838, 3.94, 19.084], [1.75, 3.413, 14.389], [10.2, 5.021, 11.489], [2.676, 9.166, 21.165], [4.252, 3.949, 16.941], [4.297, 3.612, 15.098], [6.186, 3.986, 20.654], [3.255, 4.326, 13.616], [8.86, 5.141, 13.918], [9.648, 3.437, 13.849], [2.632, 6.634, 21.235], [2.692, 7.934, 19.759], [6.054, 4.256, 17.519], [4.107, 0.343, 15.458], [0.688, 1.919, 12.419], [4.344, 6.841, 19.425], [6.487, 10.29, 14.318], [0.881, 1.376, 19.333], [1.03, 8.83, 19.337], [10.031, 6.392, 14.001], [6.136, 4.904, 10.4], [5.72, 0.391, 15.996], [9.59, 1.013, 16.414], [8.158, 4.129, 18.966], [3.53, 5.511, 16.861], [8.128, 5.089, 15.568], [10.027, 10.092, 17.287], [0.194, 1.294, 14.928], [0.931, 5.33, 17.122]]}, "run_times": ["melt and quench of 2 cells with the learned potential PET-MAD, 64 runs (172 atoms): 2,232 to 5,396 s each on 4 vCPUs (AMD EPYC, Intel Xeon).", "r²SCAN relaxation, 128 runs (172 atoms): 120 to 1,000 s each on 16 vCPUs (AMD EPYC, Intel Xeon).", "HSE06 single point, 4 runs (172 atoms): 479 to 562 s each on 16 vCPUs (AMD EPYC)."]}